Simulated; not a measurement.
{"formula": "Ag4Sn2Se5", "space_group": "R-3m", "property": "plasma frequency and Fermi velocity", "method": {"name": "r²SCAN+rVV10", "program": "The DFT code and BoltzTraP2 26.3.1", "known_error": "In our tests on 28 metals, its plasma frequencies missed the measured ones by 13% in the median and were mostly too high, most of all in the magnets Fe and FeSn, at 1.7 and 2.6 times the measured."}, "notes": ["BoltzTraP2 interpolated the bands from 612 irreducible k-points. The sums over the Fermi surface are at 300 K, without spin–orbit coupling. The plasma frequency is Drude's, unscreened. All electrons are taken to have one mean free path λ, which isn't calculated. Correlations that make electrons heavier are left out."], "structure": {"cell": {"a": 4.161, "c": 54.595}, "sites": [["Ag", "6c", 0, 0, 0.086], ["Ag", "6c", 0, 0, 0.1845], ["Sn", "6c", 0, 0, 0.3657], ["Se", "3a", 0, 0, 0], ["Se", "6c", 0, 0, 0.1324], ["Se", "6c", 0, 0, 0.2705]], "relaxed_in": "r²SCAN+rVV10", "starting_structure": "a calculated one from the Alexandria database"}, "values": {"plasma_frequency_eV": 2.45, "rms_fermi_velocity_1e5_m_per_s": 3.44, "resistivity_times_mean_free_path_1e-16_ohm_m2": 30.3, "lowest_plasma_frequency_eV": 1.21, "highest_plasma_frequency_eV": 2.87, "resistivity_times_mean_free_path_along_best_axis_1e-16_ohm_m2": 22.5, "resistivity_times_mean_free_path_along_worst_axis_1e-16_ohm_m2": 98.8}, "ground_state": {"method": "r²SCAN+rVV10", "program": "dft", "energy_above_hull_meV_per_atom": 137, "magnetic_order": "none"}, "notes_on_the_results": {"notes": ["The plasma frequency is 2.87 eV in the ab plane and 1.21 along c, with a root mean square of 2.45. On their own k-mesh, these sums have 0.48 states per eV and atom at the Fermi level.", "The resistivity times λ is 22.5 × 10⁻¹⁶ Ω m² in the ab plane and 98.8 along c, with a harmonic mean of 30.3."]}, "run_times": {"this_property": ["r²SCAN+rVV10 single point with band energies, 7 runs (11 atoms, 196 k-points): from 6 s (bands at 40 k-points) to 34 s (bands at 320 k-points) on 16 vCPUs, summing to 2.6 min.", "BoltzTraP2, band interpolation and Boltzmann transport, 4 runs (11 atoms, 6 bands): from 2 s (40 irreducible k-points) to 4 s (612 irreducible k-points) on 4 vCPUs (Intel Xeon), summing to 11 s.", "Together these used 42 vCPU-minutes."]}}